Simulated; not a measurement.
{"series": "The Pt–Sc system: Hall coefficients", "what_changes": "the structure, and the share of Sc where the formulas differ", "about": "These values are gathered from the members' own records, and the series may have further members that aren't given here. A pair of members is compared in the methods that have both. The methods disagree on it if two put it in opposite orders, each by more than any stated margin, and it's otherwise too close to tell if one is within that margin. Signs are counted likewise. A percentage is null where the mean size is within the margin. Agreement between methods doesn't show that they're right.", "quantities": [{"quantity": "the mean weak-field Hall coefficient at 295 K, for equal mean free paths, in 1e-10 m³/C", "methods_and_checks": ["Plane-wave PAW DFT, on perfect crystals at zero pressure, some of which may really be disordered, or stable only at another pressure or temperature. The main method is r²SCAN. Every method takes the main one's 0 K lattice. The transport is semiclassical, and the scattering isn't calculated: all states are assumed to have equal paths. The mean is a third of the Hall tensor's trace, and is negative for electrons. Our Hall coefficients missed their lab check, which was fixed beforehand for equal paths. In 15 nonmagnetic compounds at room temperature, two of them silicides and none an aluminide, the main method's differed from the measured ones by a median 59%, with one sign wrong, and 5 of 14 elements' signs were wrong too. For equal times the compounds' differed by 57%, with no sign wrong. With the phonons' own scattering they differed by 39%, with no sign wrong, in the 14 that gave a value. Most of the measurements are of films or were read off figures, and three doubtful ones were left out. Other studies of three of our worst misses, which we looked for only afterwards, differ from those used by up to tenfold and lie nearer to ours, so these figures may overstate our errors up to twofold."], "members": [{"member": "ScPt3 (Pm-3m)", "note": "In HSE06 the program warned of a possible lower state, with a gap or unpaired spins, though true metals can get that warning too. None was searched for.", "r²SCAN": 2.9, "PBEsol": 2.72, "LAK": 2.94, "HSE06": 3.44, "r²SCAN with spin–orbit coupling": 2.44}, {"member": "ScPt (Pm-3m)", "note": "Its lattice has imaginary harmonic phonons at 295 K in r²SCAN and PBEsol, of up to 1.5i meV. Whether the real crystal keeps this structure wasn't calculated. In r²SCAN the program warned that its phonons hadn't converged with their meshes. In r²SCAN its bands' parts of the mean Hall coefficient for equal paths nearly cancel, so unequal scattering could change even its sign.", "r²SCAN": -0.19, "PBEsol": -0.5, "LAK": -0.046, "HSE06": 0.023, "r²SCAN with spin–orbit coupling": 0.461}, {"member": "Sc2Pt (Pnma)", "note": "In HSE06 the program warned of a possible lower state, with a gap or unpaired spins, though true metals can get that warning too. None was searched for. In r²SCAN its bands' parts of the mean Hall coefficient for equal paths nearly cancel, so unequal scattering could change even its sign. In r²SCAN its ρλ differs 2.1-fold between directions, so a polycrystal's Hall coefficient can lie far from this mean.", "r²SCAN": 0.402, "PBEsol": 0.6, "LAK": 0.582, "HSE06": 0.79, "r²SCAN with spin–orbit coupling": -1.59}], "agreement": {"margin": 0.05, "all methods": {"on_each_member's_sign": {"agree": 1, "disagree": 2}, "on_each_pair's_order": {"agree": 2, "disagree": 1}}, "PBEsol against r²SCAN": {"on_each_member's_sign": {"agree": 3, "disagree": 0}, "on_each_pair's_order": {"agree": 3, "disagree": 0}, "mean_difference": -0.0973, "mean_absolute_difference_as_percent_of_the_mean_size": 19.7, "mean_absolute_difference_in_changes_between_members_as_percent_of_their_mean_size": 16.4}, "LAK against r²SCAN": {"on_each_member's_sign": {"agree": 2, "disagree": 0, "too_close_to_tell": 1}, "on_each_pair's_order": {"agree": 3, "disagree": 0}, "mean_difference": 0.121, "mean_absolute_difference_as_percent_of_the_mean_size": 10.4, "mean_absolute_difference_in_changes_between_members_as_percent_of_their_mean_size": 4.5}, "HSE06 against r²SCAN": {"on_each_member's_sign": {"agree": 2, "disagree": 0, "too_close_to_tell": 1}, "on_each_pair's_order": {"agree": 3, "disagree": 0}, "mean_difference": 0.38, "mean_absolute_difference_as_percent_of_the_mean_size": 32.7, "mean_absolute_difference_in_changes_between_members_as_percent_of_their_mean_size": 10.6}, "r²SCAN with spin–orbit coupling against r²SCAN": {"on_each_member's_sign": {"agree": 1, "disagree": 2}, "on_each_pair's_order": {"agree": 2, "disagree": 1}, "mean_difference": -0.6, "mean_absolute_difference_as_percent_of_the_mean_size": 88.9, "mean_absolute_difference_in_changes_between_members_as_percent_of_their_mean_size": 85.5}}}, {"quantity": "the mean weak-field Hall coefficient at 295 K, for equal relaxation times, in 1e-10 m³/C", "methods_and_checks": ["Plane-wave PAW DFT, on perfect crystals at zero pressure, some of which may really be disordered, or stable only at another pressure or temperature. The main method is r²SCAN. Every method takes the main one's 0 K lattice. The transport is semiclassical, and the scattering isn't calculated: all states are assumed to have equal times. The mean is a third of the Hall tensor's trace, and is negative for electrons. Our Hall coefficients missed their lab check, which was fixed beforehand for equal paths. In 15 nonmagnetic compounds at room temperature, two of them silicides and none an aluminide, the main method's differed from the measured ones by a median 59%, with one sign wrong, and 5 of 14 elements' signs were wrong too. For equal times the compounds' differed by 57%, with no sign wrong. With the phonons' own scattering they differed by 39%, with no sign wrong, in the 14 that gave a value. Most of the measurements are of films or were read off figures, and three doubtful ones were left out. Other studies of three of our worst misses, which we looked for only afterwards, differ from those used by up to tenfold and lie nearer to ours, so these figures may overstate our errors up to twofold."], "members": [{"member": "ScPt3 (Pm-3m)", "note": "In HSE06 the program warned of a possible lower state, with a gap or unpaired spins, though true metals can get that warning too. None was searched for.", "r²SCAN": 2.11, "PBEsol": 2.0, "LAK": 2.15, "HSE06": 2.34, "r²SCAN with spin–orbit coupling": 2.12}, {"member": "ScPt (Pm-3m)", "note": "Its lattice has imaginary harmonic phonons at 295 K in r²SCAN and PBEsol, of up to 1.5i meV. Whether the real crystal keeps this structure wasn't calculated. In r²SCAN the program warned that its phonons hadn't converged with their meshes. In r²SCAN its bands' parts of the mean Hall coefficient for equal paths nearly cancel, so unequal scattering could change even its sign.", "r²SCAN": 0.015, "PBEsol": -0.085, "LAK": 0.108, "HSE06": 0.086, "r²SCAN with spin–orbit coupling": 0.265}, {"member": "Sc2Pt (Pnma)", "note": "In HSE06 the program warned of a possible lower state, with a gap or unpaired spins, though true metals can get that warning too. None was searched for. In r²SCAN its bands' parts of the mean Hall coefficient for equal paths nearly cancel, so unequal scattering could change even its sign. In r²SCAN its ρλ differs 2.1-fold between directions, so a polycrystal's Hall coefficient can lie far from this mean.", "r²SCAN": 0.501, "PBEsol": 0.478, "LAK": 0.879, "HSE06": 1.19, "r²SCAN with spin–orbit coupling": 0.245}], "agreement": {"margin": 0.05, "all methods": {"on_each_member's_sign": {"agree": 2, "disagree": 1}, "on_each_pair's_order": {"agree": 2, "disagree": 0, "too_close_to_tell": 1}}, "PBEsol against r²SCAN": {"on_each_member's_sign": {"agree": 2, "disagree": 0, "too_close_to_tell": 1}, "on_each_pair's_order": {"agree": 3, "disagree": 0}, "mean_difference": -0.0777, "mean_absolute_difference_as_percent_of_the_mean_size": 8.9, "mean_absolute_difference_in_changes_between_members_as_percent_of_their_mean_size": 4.2}, "LAK against r²SCAN": {"on_each_member's_sign": {"agree": 2, "disagree": 0, "too_close_to_tell": 1}, "on_each_pair's_order": {"agree": 3, "disagree": 0}, "mean_difference": 0.17, "mean_absolute_difference_as_percent_of_the_mean_size": 19.5, "mean_absolute_difference_in_changes_between_members_as_percent_of_their_mean_size": 16.1}, "HSE06 against r²SCAN": {"on_each_member's_sign": {"agree": 2, "disagree": 0, "too_close_to_tell": 1}, "on_each_pair's_order": {"agree": 3, "disagree": 0}, "mean_difference": 0.33, "mean_absolute_difference_as_percent_of_the_mean_size": 37.7, "mean_absolute_difference_in_changes_between_members_as_percent_of_their_mean_size": 29.5}, "r²SCAN with spin–orbit coupling against r²SCAN": {"on_each_member's_sign": {"agree": 2, "disagree": 0, "too_close_to_tell": 1}, "on_each_pair's_order": {"agree": 2, "disagree": 0, "too_close_to_tell": 1}, "mean_difference": 0.00133, "mean_absolute_difference_as_percent_of_the_mean_size": 19.6, "mean_absolute_difference_in_changes_between_members_as_percent_of_their_mean_size": 24.2}}}, {"quantity": "the mean weak-field Hall coefficient at 295 K, for the phonons' own scattering, in 1e-10 m³/C", "methods_and_checks": ["Plane-wave PAW DFT, on perfect crystals at zero pressure, some of which may really be disordered, or stable only at another pressure or temperature. The main method is r²SCAN. The linearised Boltzmann equation was solved at 295 K, at each functional's own 0 K lattice and without spin–orbit coupling, with harmonic phonons and their couplings from density-functional perturbation theory. It leaves out thermal expansion, anharmonicity, defects and all other scattering. The mean is a third of the Hall tensor's trace, and is negative for electrons. Our Hall coefficients missed their lab check, which was fixed beforehand for equal paths. In 15 nonmagnetic compounds at room temperature, two of them silicides and none an aluminide, the main method's differed from the measured ones by a median 59%, with one sign wrong, and 5 of 14 elements' signs were wrong too. For equal times the compounds' differed by 57%, with no sign wrong. With the phonons' own scattering they differed by 39%, with no sign wrong, in the 14 that gave a value. Most of the measurements are of films or were read off figures, and three doubtful ones were left out. Other studies of three of our worst misses, which we looked for only afterwards, differ from those used by up to tenfold and lie nearer to ours, so these figures may overstate our errors up to twofold."], "members": [{"member": "ScPt3 (Pm-3m)", "note": "In HSE06 the program warned of a possible lower state, with a gap or unpaired spins, though true metals can get that warning too. None was searched for.", "r²SCAN": 2.47, "PBEsol": 2.35, "RPBE": 2.52}, {"member": "ScPt (Pm-3m)", "note": "Its lattice has imaginary harmonic phonons at 295 K in r²SCAN and PBEsol, of up to 1.5i meV. Whether the real crystal keeps this structure wasn't calculated. In r²SCAN the program warned that its phonons hadn't converged with their meshes. In RPBE the program puts the Hall tensor's numerical error at over 5%. In RPBE the program warned that its phonons hadn't converged with their meshes. There's no value in r²SCAN and PBEsol.", "RPBE": 0.026}]}, {"quantity": "the transverse magnetoresistance at 295 K, in 10 T and for a path of 10 nm, in %", "methods_and_checks": ["Plane-wave PAW DFT, on perfect crystals at zero pressure, some of which may really be disordered, or stable only at another pressure or temperature. The main method is r²SCAN. Every method takes the main one's 0 K lattice. The transport is semiclassical, and the scattering isn't calculated: all states are assumed to have equal paths. It's a mean over three axes at right angles, and has no lab check."], "members": [{"member": "ScPt3 (Pm-3m)", "note": "In HSE06 the program warned of a possible lower state, with a gap or unpaired spins, though true metals can get that warning too. None was searched for.", "r²SCAN": 0.91, "PBEsol": 0.88, "LAK": 0.91, "HSE06": 0.91, "r²SCAN with spin–orbit coupling": 0.62}, {"member": "ScPt (Pm-3m)", "note": "Its lattice has imaginary harmonic phonons at 295 K in r²SCAN and PBEsol, of up to 1.5i meV. Whether the real crystal keeps this structure wasn't calculated. In r²SCAN the program warned that its phonons hadn't converged with their meshes.", "r²SCAN": 0.79, "PBEsol": 0.77, "LAK": 0.85, "HSE06": 0.78, "r²SCAN with spin–orbit coupling": 0.33}, {"member": "Sc2Pt (Pnma)", "note": "In HSE06 the program warned of a possible lower state, with a gap or unpaired spins, though true metals can get that warning too. None was searched for.", "r²SCAN": 2.7, "PBEsol": 2.5, "LAK": 3.1, "HSE06": 3.2, "r²SCAN with spin–orbit coupling": 2.2}], "agreement": {"margin": 0.01, "all methods": {"on_each_member's_sign": {"agree": 3, "disagree": 0}, "on_each_pair's_order": {"agree": 3, "disagree": 0}}, "PBEsol against r²SCAN": {"on_each_member's_sign": {"agree": 3, "disagree": 0}, "on_each_pair's_order": {"agree": 3, "disagree": 0}, "mean_difference": -0.0833, "mean_absolute_difference_as_percent_of_the_mean_size": 5.7, "mean_absolute_difference_in_changes_between_members_as_percent_of_their_mean_size": 9.4}, "LAK against r²SCAN": {"on_each_member's_sign": {"agree": 3, "disagree": 0}, "on_each_pair's_order": {"agree": 3, "disagree": 0}, "mean_difference": 0.153, "mean_absolute_difference_as_percent_of_the_mean_size": 10.5, "mean_absolute_difference_in_changes_between_members_as_percent_of_their_mean_size": 20.9}, "HSE06 against r²SCAN": {"on_each_member's_sign": {"agree": 3, "disagree": 0}, "on_each_pair's_order": {"agree": 3, "disagree": 0}, "mean_difference": 0.163, "mean_absolute_difference_as_percent_of_the_mean_size": 11.6, "mean_absolute_difference_in_changes_between_members_as_percent_of_their_mean_size": 26.7}, "r²SCAN with spin–orbit coupling against r²SCAN": {"on_each_member's_sign": {"agree": 3, "disagree": 0}, "on_each_pair's_order": {"agree": 3, "disagree": 0}, "mean_difference": -0.417, "mean_absolute_difference_as_percent_of_the_mean_size": 28.4, "mean_absolute_difference_in_changes_between_members_as_percent_of_their_mean_size": 11.0}}}]}